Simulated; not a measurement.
{"formula": "BaZn2F6", "space_group": "P-31m", "property": "relaxed structure and formation energy", "method": {"name": "r²SCAN", "program": "dft", "known_error": "On oxides and halides in our tests, it missed measured formation enthalpies by 0.07 eV per atom and volumes by 1% on average. Its competing phases and elements may have used any of our builds. Put on one zero, their energies agreed within 0.13 meV per atom in nine of ten, but about one magnetic run in fifty ended in another state."}, "notes": ["A learned potential took the relaxation's first steps, and DFT finished it. No distortion of lower symmetry was looked for, except any that an order of spins or orbitals brings, so the crystal may be unstable against one.", "The hull is built from a list of measured and predicted phases of these elements, in the same method. Most of those were relaxed by a learned potential and then loosely by DFT, which in a few left the potential's cell as it was.", "The formation energy is relative to bcc Ba, hcp Zn and F₂ molecules.", "Our list of phases has no other structure of this formula, so none was compared.", "The gap of a halide in r²SCAN is typically 25 to 35% too narrow, by our tests."], "values": {"formation_energy_eV_per_atom": -3.123, "energy_above_hull_meV_per_atom": 24, "cohesive_energy_eV_per_atom": 4.26, "band_gap_eV": 5.37, "gap_is_direct": false, "least_direct_gap_eV": 5.56, "density_g_per_cm3": 4.56, "volume_Å3_per_atom": 15.44, "magnetic_order": "none", "dimensions_of_bonding": 3, "is_polar": false, "nearest_neighbours_Å": {"Zn–F": 2.03, "Ba–F": 2.62}, "neighbours": {"Ba": "6 F at 2.62 Å [BaF₆ octahedron, angles 85 to 95°]", "Zn": "6 F at 2.03 Å [ZnF₆ octahedron, angles 80 to 98°]", "F": "2 Zn at 2.03 Å (100° apart) and 1 Ba at 2.62 Å"}, "shortest_distances_of_other_pairs_Å": {"Zn–Zn": 3.1}, "lowest_mixture_of_other_formulas": [{"formula": "Ba2Zn3F10", "space_group": "C2/m", "share_of_atoms": 0.625, "formation_energy_eV_per_atom": -3.253, "structure_is_from": "the Materials Project"}, {"formula": "Ba2Zn7F18", "space_group": "P-1", "share_of_atoms": 0.375, "formation_energy_eV_per_atom": -2.968, "structure_is_from": "the Materials Project"}], "energy_above_that_mixture_meV_per_atom": 24}, "structure": {"cell": {"a": 5.37, "c": 5.565}, "sites": [["Ba", "1a", 0, 0, 0], ["Zn", "2d", "1/3", "2/3", 0.5], ["F", "6k", 0.3799, 0, 0.2948]], "relaxed_in": "r²SCAN", "before_relaxation": {"source": "a calculated one from the Alexandria database", "space_group": "P-31m", "cell": {"a": 5.48, "c": 5.612}, "sites": [["Ba", "1a", 0, 0, 0], ["Zn", "2d", "1/3", "2/3", 0.5], ["F", "6k", 0.3786, 0, 0.2939]]}}, "notes_on_the_results": {"notes": ["Through its 6 F, Ba shares corners with 12 Zn. Through its 6 F, Zn shares edges with 3 Zn, and corners with 6 Ba.", "The relaxed crystal is itself among the listed phases, one from Alexandria.", "No moments survive from a start with parallel spins.", "The band gap is indirect, from a point near k = (0.66, −0.33, 0.08) to Γ. The least direct gap lies at Γ. Here k is in the reciprocal axes of the conventional cell."]}, "run_times": {"relaxation_and_ground_state": ["The learned potential PET-MAD, first guess at the structure, which DFT may not use (9 atoms): 10 s on 4 vCPUs (Intel Xeon).", "r²SCAN single point, 2 runs (9 atoms): 8 s (81 k-points, spin-polarised) and 9 s (7×7×7 k-mesh) on 4 vCPUs (AMD EPYC).", "r²SCAN relaxation (9 atoms, 81 k-points, 5 steps): 8 s on 4 vCPUs (AMD EPYC).", "r²SCAN single point with band energies, 3 runs (9 atoms, 81 k-points): from 8 s (bands at 21 k-points) to 11 s (bands at 66 k-points) on 4 vCPUs (AMD EPYC), summing to 28 s.", "Together these used 4.2 vCPU-minutes."]}}